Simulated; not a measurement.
{"formula": "Ca2FeGaO5", "space_group": "Pnma", "property": "refractive index and optical absorption", "method": {"name": "r²SCAN+U by independent particles, moved to HSE06's gap, without excitons, local fields, phonons or spin–orbit coupling", "program": "dft", "known_error": "We have no test on magnets, and in our tests on 54 other crystals with direct gaps over 1.2 eV, it missed the refractive index measured below the gap by 3% on average."}, "notes": ["In a magnet one shift for all transitions is crude, and those within an ion's own shell, which colour many such crystals, are missing.", "The onsets share the error of HSE06's gap. In our tests on 44 magnetic insulators of 3d metals, HSE06 missed the measured gap, mostly an edge of absorption, by 0.7 eV on average, and was usually too wide.", "Coordinates of k are in the reciprocal axes of the conventional cell.", "The remaining notes are on the crystal's structure and ground state.", "In our tests on oxides, the gap in r²SCAN with a U missed measured ones by 0.5 eV on average, and was about as often too wide as too narrow.", "r²SCAN+U can choose the wrong magnetic order, or give one to a crystal that really has none."], "structure": {"cell": {"a": 5.41, "b": 14.592, "c": 5.62}, "sites": [["Ca", "8d", 0.0225, 0.1087, 0.4745], ["Fe", "4a", 0, 0, 0], ["Ga", "4c", 0.0472, 0.25, 0.932], ["O", "4c", 0.3923, 0.25, 0.8697], ["O", "8d", 0.0331, 0.6427, 0.9227], ["O", "8d", 0.2338, 0.5166, 0.2667]], "relaxed_in": "r²SCAN+U (U = 2.5 eV on Fe)", "starting_structure": "a calculated one from the Materials Project"}, "values": {"refractive_index_at_long_wavelengths": 1.95, "electronic_permittivity": 3.81, "refractive_index_at_589_nm": 2.01, "refractive_index_at_589_nm_by_polarisation": {"along a": 2.02, "along b": 1.96, "along c": 2.04}, "birefringence_at_long_wavelengths": 0.061, "birefringence_at_589_nm": 0.075, "abbe_number": 22, "onset_of_direct_absorption_at_1_per_μm_eV": 3.57, "onset_above_band_gap_eV": 0.29, "onset_of_direct_absorption_at_10_per_μm_eV": 4.61, "direct_absorption_at_589_nm_per_μm": 0, "efficiency_of_an_ideal_solar_cell_0.5_μm_thick_by_direct_absorption_percent": 1.3}, "ground_state": {"method": "r²SCAN+U", "program": "dft", "energy_above_hull_meV_per_atom": 0, "magnetic_order": "antiferromagnetic"}, "notes_on_the_results": {"notes": ["Every transition is moved up by 1.00 eV, which makes the least direct gap 3.34 eV, as in HSE06. The band gap in HSE06 is 3.28 eV, and without phonons nothing is absorbed between the two.", "The transition across r²SCAN+U's least direct gap, at the zone-boundary point k = (0, 0.5, 0.5), is weak: its Kane energy 2|p|²/m is 0.07 eV, as a mean over polarisations (0.07 along a, 0.01 along b and 0.14 along c). Several states lie at each end, and the Kane energy is summed over those at one end. The first transition at that point whose mean Kane energy is 1 eV or more lies 1.50 eV higher.", "Some polarisation reaches 1 per μm at 3.40 eV, and at 3.96 eV all of them do, a spread of 0.56 eV. By axis, it is first reached at 3.56 eV along a, 3.96 eV along b and 3.40 eV along c. In between, the strongest absorption falls back to 0.94 per μm, at 3.54 eV.", "Up to 10 eV, the mean ε₂, smoothed, has a peak of 5.0 at 5.3 eV."]}, "run_times": {"this_property": ["HSE06 single point with band energies (36 atoms, 18 k-points, bands at 7 k-points, spin-polarised): 2.2 min on 16 vCPUs (AMD EPYC).", "r²SCAN+U single point with independent-particle optics, 2 runs (36 atoms, 100 k-points, spin-polarised): 79 s (1 k-point for the optics, 110 empty bands) and 47 min (159 empty bands) on 16 vCPUs (AMD EPYC).", "Together these used 14 vCPU-hours."]}}